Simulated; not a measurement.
{"material": "amorphous SiO₂/largely crystalline HfO₂ with an oxide layer of 75% V and 25% Sr", "family": "dipole layers between amorphous silica and largely crystalline hafnia", "design": {"dopant": "V", "codopant": "Sr", "share": 25}, "added_cations_1e14_per_cm2": {"Sr": 1.81, "V": 5.44}, "method": "Learned potentials made this structure. NEP89 quenched the two films, and PET-MAD relaxed them, and then, with every mass set to 25 u, melted the middle of the stack at 5000 K, held it at 3200 K for 4.5 ps, cooled it to 1400 K in 9 ps and then to 100 K, and relaxed it. r²SCAN at 500 eV (PAW, Γ point, dipole correction) then relaxed it for up to 12 steps, towards 0.12 eV/Å. Atoms tagged 0 stayed where the potentials put them, and those tagged 2 moved as one body. The undoped stacks' and crystalline oxides' values were calculated beforehand in the DFT code, with the same PAW files. A threshold shift is the vacuum step of a blank, which is the same stack with a layer of HfO₂, less this stack's.", "check_against_measurements": "This method missed its check: for six elements, differences between mean shifts were 0.32 V off, where 0.25 was allowed and predicting no change gives 0.44. That supports a large change's direction, and not its size. The other quantities are unchecked. Measured with Sr alone, in other stacks: the most negative of five caps of unknown dose (Kirsch et al., Applied Physics Letters, 2008), whose shifts were 0.25 to 0.6 V in size (Sivasubramani et al., VLSI Symposium 2007). No measured shift was compared for V.", "limits": "There is no silicon channel, gate metal or fixed charge, and the layer was put at the interface by hand. The potentials have no explicit long-range electrostatics. PET-MAD's energies favour large dipoles more than r²SCAN's do, so it probably exaggerates differences between layers. The slab's free faces can set its gap. The melt's height is fixed by an assumed volume for each oxide, which the added thickness mostly repeats.", "note": "This is one small glass. Its step scatters from glass to glass by 0.6 to 1.2 V, depending on the layer, so only the mean of many is a prediction. A state's shares are as the DFT code divides it among the atoms, and another division would give other shares.", "zero_of_the_shifts": "The blank only adds HfO₂ to HfO₂, which should shift nothing, yet its vacuum step lies 0.26 ± 0.05 V from that of the stack with no layer, for an unknown cause. So the zero of these shifts is unsure by about that much, and those from the blank were mostly more negative than the measured ones.", "threshold_shift_of_all_cells_V": {"mean": -0.378, "standard_error": 0.071, "cells": 126, "mean_from_the_stack_with_no_layer": -0.111}, "r2SCAN": {"vacuum_step_hafnia_less_silica_eV": -0.439, "slab_gap_eV": 1.878, "highest_filled_state_shares": {"O": 0.96, "Si": 0.0, "Hf": 0.04, "Sr": 0.0, "V": 0.0}, "lowest_empty_state_shares": {"O": 0.22, "Si": 0.0, "Hf": 0.02, "Sr": 0.0, "V": 0.76}, "threshold_shift_V": -1.383, "largest_force_left_eV_per_angstrom": 0.366, "dopants": {"Sr": {"effective_coordination_number": 4.7, "oxygen_bond_angstrom": 2.558, "share_of_its_oxygens_on_Si": 0.12, "share_of_its_oxygens_on_Hf": 0.75}, "V": {"effective_coordination_number": 3.77, "oxygen_bond_angstrom": 1.723, "share_of_its_oxygens_on_Si": 0.14, "share_of_its_oxygens_on_Hf": 0.55}}, "Si_O_Si_bridges": 45, "oxygens_on_one_Si": 6, "O_O_bonds": 0}, "structure_from_the_learned_potentials": {"cell_angstrom": [10.5, 10.5, 30.0], "elements": "O O Si O O O O O O Si Si Si Si O O Si O Si O O O Si Si O O Si O O Si O O O O Si O Si Si O O Si O O O O O O O O Si O O O Si O O O O Si Si Si Si O Si Si O O O O O Si O O Hf O O Hf O Hf Hf O O O Hf Hf O O Hf O Hf O Hf O O O Hf O Hf O O O O O Hf O O O O O O O O O O O O O O O O Hf O O Hf Hf O O O Hf O O Hf Hf O O O Hf O O Hf Hf O Hf Hf Hf O O O O O O O O O O Sr O O V V V Sr O O O V V O V O", "tags": "1100100101001000111011101110101010011110011010010110010101100001001110102121212121212111222222121111122122221112111121111112112222112222122121221111111111111111111111111", "positions_angstrom": [[0.185, 2.616, 12.614], [4.393, 8.42, 10.02], [0.344, 5.976, 6.312], [9.718, 9.804, 5.5], [4.33, 2.671, 10.616], [4.152, 6.838, 7.999], [7.251, 0.693, 5.384], [9.096, 4.365, 11.352], [0.529, 8.757, 7.619], [7.046, 9.513, 11.295], [0.458, 9.596, 8.991], [3.5, 6.407, 6.572], [5.232, 5.53, 11.826], [6.832, 5.11, 6.862], [0.654, 3.058, 8.043], [5.507, 4.121, 6.73], [6.818, 10.29, 9.886], [9.268, 8.902, 11.34], [7.955, 5.625, 9.269], [6.113, 8.684, 8.004], [1.653, 2.31, 10.404], [5.266, 3.708, 9.801], [7.713, 4.843, 10.672], [4.323, 5.068, 6.115], [0.171, 8.531, 12.08], [1.551, 9.331, 11.661], [4.695, 4.282, 12.745], [5.189, 3.599, 8.238], [0.451, 2.078, 9.333], [5.562, 2.706, 5.858], [6.848, 5.616, 11.813], [8.28, 10.356, 7.588], [5.422, 1.7, 12.703], [6.818, 10.139, 8.271], [4.544, 0.043, 5.468], [1.508, 1.931, 11.967], [4.325, 2.764, 12.24], [5.649, 9.321, 12.076], [9.626, 9.245, 9.798], [5.759, 1.071, 6.022], [3.595, 9.379, 7.619], [4.589, 6.915, 12.272], [6.814, 3.527, 10.271], [9.48, 6.137, 7.241], [2.821, 2.404, 12.807], [8.721, 3.647, 7.592], [3.735, 7.748, 5.61], [1.662, 9.264, 10.042], [0.486, 8.895, 5.985], [9.607, 2.095, 10.275], [7.868, 8.052, 11.147], [1.92, 6.02, 6.789], [4.563, 8.34, 8.423], [8.004, 2.324, 12.608], [1.916, 9.595, 5.54], [4.786, 5.189, 10.298], [0.292, 7.362, 5.415], [4.401, 8.38, 11.627], [0.923, 4.106, 17.51], [8.717, 0.44, 6.116], [3.476, 9.358, 5.99], [0.119, 4.393, 5.833], [10.071, 3.192, 6.827], [9.277, 2.788, 11.752], [9.642, 1.796, 6.115], [0.574, 0.648, 8.615], [2.974, 8.846, 12.225], [1.337, 0.344, 12.21], [1.977, 3.951, 16.337], [8.234, 5.179, 7.729], [8.405, 10.163, 11.999], [5.866, 0.78, 7.618], [6.664, 5.879, 23.089], [10.198, 8.36, 20.71], [4.916, 6.992, 22.798], [4.872, 4.243, 20.46], [6.663, 4.506, 24.561], [6.705, 1.631, 19.34], [1.417, 3.215, 24.189], [6.759, 5.645, 20.964], [3.166, 4.506, 24.56], [6.608, 0.362, 20.96], [8.416, 8.465, 24.185], [3.25, 1.548, 19.088], [1.418, 9.72, 22.602], [0.936, 5.295, 18.665], [8.436, 4.149, 20.547], [8.43, 0.303, 19.134], [3.164, 5.879, 23.086], [3.165, 9.756, 24.561], [10.166, 0.632, 23.085], [10.165, 4.508, 24.562], [3.166, 2.065, 24.615], [6.666, 7.315, 24.614], [1.407, 9.495, 20.472], [1.417, 4.47, 22.605], [6.575, 6.874, 19.307], [8.385, 5.447, 18.902], [4.6, 7.496, 15.231], [7.273, 7.887, 14.626], [3.852, 10.396, 14.987], [8.414, 4.47, 22.606], [8.416, 3.215, 24.188], [10.151, 5.669, 20.885], [10.166, 2.067, 24.613], [3.165, 7.315, 24.611], [4.916, 1.744, 22.798], [10.166, 7.318, 24.613], [10.23, 3.084, 20.691], [6.591, 8.344, 20.759], [3.619, 1.631, 17.017], [8.414, 9.72, 22.601], [7.001, 1.601, 17.208], [10.204, 0.36, 20.972], [4.98, 2.796, 18.939], [3.128, 5.49, 20.943], [8.415, 6.994, 22.797], [3.061, 3.032, 20.479], [8.376, 7.945, 19.041], [5.316, 0.759, 16.31], [3.149, 9.033, 17.195], [6.694, 3.101, 20.782], [10.137, 1.541, 19.282], [6.665, 0.629, 23.088], [1.428, 0.396, 19.002], [3.246, 0.369, 20.888], [10.165, 9.758, 24.554], [1.417, 8.465, 24.185], [4.915, 9.717, 22.604], [1.417, 1.747, 22.798], [8.392, 9.402, 20.524], [1.474, 4.304, 20.488], [4.916, 4.468, 22.603], [6.666, 2.065, 24.614], [6.666, 9.756, 24.56], [4.916, 8.463, 24.187], [3.19, 6.38, 17.743], [8.415, 1.746, 22.797], [3.165, 0.629, 23.089], [10.148, 6.947, 19.213], [1.415, 6.995, 22.796], [4.915, 9.486, 20.454], [10.164, 5.88, 23.089], [4.916, 3.214, 24.187], [9.662, 6.598, 16.942], [3.142, 8.396, 20.365], [5.681, 2.506, 15.128], [4.951, 8.035, 18.854], [5.308, 5.339, 18.89], [6.72, 0.32, 14.482], [7.534, 4.187, 16.416], [6.895, 6.641, 17.066], [6.063, 9.375, 16.573], [1.912, 8.538, 14.826], [1.726, 1.603, 15.534], [9.844, 4.04, 16.989], [8.438, 2.188, 15.085], [6.749, 1.824, 13.903], [8.541, 2.49, 16.683], [8.425, 5.5, 17.146], [4.561, 4.319, 16.784], [5.009, 0.294, 18.848], [1.291, 2.889, 18.61], [9.923, 1.514, 17.102], [3.356, 8.803, 15.435], [3.14, 7.807, 18.461], [8.428, 2.805, 18.937], [6.267, 7.85, 15.846], [1.316, 8.044, 18.826]]}, "structure_after_r2SCAN": {"cell_angstrom": [10.5, 10.5, 30.0], "elements": "O O Si O O O O O O Si Si Si Si O O Si O Si O O O Si Si O O Si O O Si O O O O Si O Si Si O O Si O O O O O O O O Si O O O Si O O O O Si Si Si Si O Si Si O O O O O Si O O Hf O O Hf O Hf Hf O O O Hf Hf O O Hf O Hf O Hf O O O Hf O Hf O O O O O Hf O O O O O O O O O O O O O O O O Hf O O Hf Hf O O O Hf O O Hf Hf O O O Hf O O Hf Hf O Hf Hf Hf O O O O O O O O O O Sr O O V V V Sr O O O V V O V O", "tags": "1100100101001000111011101110101010011110011010010110010101100001001110102121212121212111222222121111122122221112111121111112112222112222122121221111111111111111111111111", "positions_angstrom": [[0.664, 3.002, 12.436], [4.399, 8.416, 10.023], [0.344, 5.976, 6.312], [9.718, 9.804, 5.5], [4.722, 2.543, 10.695], [4.152, 6.838, 7.999], [7.251, 0.693, 5.384], [9.303, 4.597, 11.246], [0.529, 8.757, 7.619], [7.007, 9.58, 11.304], [0.458, 9.596, 8.991], [3.5, 6.407, 6.572], [5.344, 5.536, 11.833], [6.832, 5.11, 6.862], [0.654, 3.058, 8.043], [5.507, 4.121, 6.73], [6.77, 10.311, 9.875], [9.256, 9.07, 11.388], [7.967, 5.736, 9.228], [6.113, 8.684, 8.004], [1.943, 2.275, 10.285], [5.448, 3.68, 9.799], [7.846, 4.949, 10.639], [4.323, 5.068, 6.115], [0.152, 8.733, 12.14], [1.564, 9.424, 11.644], [4.929, 4.261, 12.771], [5.189, 3.599, 8.238], [0.631, 2.082, 9.33], [5.562, 2.706, 5.858], [6.961, 5.667, 11.791], [8.28, 10.356, 7.588], [5.806, 1.754, 12.994], [6.818, 10.139, 8.271], [4.544, 0.043, 5.468], [1.826, 2.02, 11.898], [4.697, 2.704, 12.313], [5.608, 9.374, 12.085], [9.623, 9.308, 9.824], [5.759, 1.071, 6.022], [3.595, 9.379, 7.619], [4.651, 6.912, 12.25], [7.027, 3.59, 10.21], [9.48, 6.137, 7.241], [3.187, 2.259, 12.769], [8.721, 3.647, 7.592], [3.735, 7.748, 5.61], [1.661, 9.251, 10.03], [0.486, 8.895, 5.985], [9.853, 2.238, 10.335], [7.886, 8.16, 11.236], [1.92, 6.02, 6.789], [4.563, 8.34, 8.423], [8.563, 2.635, 12.775], [1.916, 9.595, 5.54], [4.888, 5.12, 10.326], [0.292, 7.362, 5.415], [4.384, 8.385, 11.635], [2.64, 4.122, 17.608], [8.717, 0.44, 6.116], [3.476, 9.358, 5.99], [0.119, 4.393, 5.833], [10.071, 3.192, 6.827], [9.703, 3.096, 11.732], [9.642, 1.796, 6.115], [0.574, 0.648, 8.615], [2.95, 8.846, 12.218], [1.428, 0.471, 12.115], [3.68, 3.969, 16.428], [8.234, 5.179, 7.729], [8.332, 10.346, 11.948], [5.866, 0.78, 7.618], [8.395, 5.897, 23.187], [11.899, 8.373, 20.829], [6.646, 7.01, 22.896], [6.587, 4.252, 20.564], [8.394, 4.524, 24.659], [8.432, 1.676, 19.418], [3.148, 3.233, 24.287], [8.521, 5.673, 21.057], [4.897, 4.524, 24.658], [8.309, 0.394, 21.036], [10.147, 8.483, 24.283], [4.923, 1.574, 19.232], [3.149, 9.738, 22.7], [2.618, 5.306, 18.759], [10.146, 4.166, 20.651], [10.126, 0.328, 19.214], [4.895, 5.897, 23.184], [4.896, 9.774, 24.659], [11.896, 0.65, 23.183], [11.896, 4.526, 24.66], [4.897, 2.083, 24.713], [8.397, 7.333, 24.712], [3.102, 9.506, 20.582], [3.148, 4.488, 22.703], [8.32, 6.883, 19.397], [10.139, 5.452, 18.979], [6.337, 7.369, 15.389], [8.951, 7.912, 14.675], [5.397, 10.307, 15.246], [10.145, 4.488, 22.704], [10.147, 3.233, 24.286], [11.869, 5.692, 20.994], [11.896, 2.085, 24.711], [4.896, 7.332, 24.709], [6.646, 1.762, 22.896], [11.896, 7.336, 24.711], [11.958, 3.11, 20.777], [8.325, 8.366, 20.851], [5.208, 1.586, 17.188], [10.145, 9.738, 22.699], [8.638, 1.645, 17.203], [11.904, 0.375, 21.059], [6.666, 2.799, 19.053], [4.85, 5.525, 21.028], [10.146, 7.012, 22.895], [4.76, 3.066, 20.601], [10.107, 7.976, 19.124], [6.914, 0.675, 16.616], [4.825, 8.967, 17.376], [8.398, 3.12, 20.884], [11.826, 1.574, 19.363], [8.396, 0.647, 23.186], [3.123, 0.404, 19.11], [5.0, 0.394, 20.973], [11.896, 9.776, 24.652], [3.148, 8.483, 24.283], [6.646, 9.735, 22.702], [3.148, 1.764, 22.896], [10.111, 9.432, 20.616], [3.186, 4.339, 20.598], [6.647, 4.486, 22.701], [8.397, 2.083, 24.712], [8.397, 9.774, 24.658], [6.647, 8.481, 24.285], [4.872, 6.329, 17.96], [10.146, 1.764, 22.895], [4.896, 0.647, 23.187], [11.847, 6.957, 19.335], [3.146, 7.013, 22.894], [6.655, 9.507, 20.545], [11.895, 5.898, 23.187], [6.647, 3.232, 24.285], [11.364, 6.585, 16.966], [4.865, 8.432, 20.511], [6.929, 2.709, 15.255], [6.664, 8.021, 18.996], [7.069, 5.341, 19.002], [7.805, 0.489, 14.561], [9.317, 4.178, 16.362], [8.633, 6.605, 17.136], [7.741, 9.318, 16.687], [3.68, 8.274, 14.984], [3.266, 1.478, 15.842], [11.566, 4.024, 17.079], [10.338, 2.073, 15.089], [7.376, 1.893, 13.871], [10.237, 2.456, 16.623], [10.203, 5.435, 17.21], [6.172, 4.444, 16.92], [6.76, 0.291, 18.855], [3.018, 2.901, 18.696], [11.611, 1.506, 17.229], [5.073, 8.665, 15.626], [4.852, 7.775, 18.654], [10.122, 2.832, 19.055], [8.001, 7.804, 15.938], [3.029, 8.034, 18.99]]}, "run_times": ["melt and quench of 2 cells with the learned potential PET-MAD, 64 runs (169 atoms): 2,301 to 7,429 s each on 4 vCPUs (AMD EPYC, Intel Xeon).", "r²SCAN relaxation, 128 runs (169 atoms): 111 to 795 s each on 16 vCPUs (AMD EPYC, Intel Xeon).", "HSE06 single point, 4 runs (169 atoms): 723 to 1,147 s each on 16 vCPUs (AMD EPYC, Intel Xeon)."]}